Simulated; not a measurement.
{"title": "The residual resistivity of MoSi2 (C11b) with vacancies on sites of Si, 3.2 for each 100 of all its sites, which is 5% of its Si sites", "composition, at.%": {"Mo": 34.4, "Si": 65.6}, "the perfect crystal": "MoSi2 (C11b), I4/mmm (139)", "series": ["The residual resistivity of MoSi2 (C11b) with vacancies on sites of Si", "The residual resistivity of MoSi2 (C11b) with defects, about 3 for each 100 of all the crystal's sites", "The residual resistivity of silicides with vacancies on sites of Si, about 3 for each 100 of all the crystal's sites"], "method": "The Kubo–Greenwood formula, summed by our own script on the levels and velocities of plane-wave PAW DFT in VASP 6.6.1, in r²SCAN, PBEsol and LDA, all on structures that PBEsol relaxed at 400 eV on 2×2×2 k-points. Each method has one self-consistent run on each cell, on 8 other inequivalent k-points, at 400 eV, with a Gaussian smearing of 0.1 eV and the PBE PAW datasets Si and Mo. The runs have no spin, and no moments were tried. A periodic cell conducts perfectly by itself, so each one's conductivity, as a mean over directions, was summed with an added scattering rate η of 0.1 to 0.5 eV (a Lorentzian's half width), and fitted to 1/(ρ + aη) + cη. The result is the cells' mean ρ, and the extrapolation is our own. The atoms are at rest, so it leaves out phonons, as well as grain boundaries, surfaces, spin–orbit coupling and localisation beyond the cell.", "structures found by": "Three supercells of different shapes each had 63 Mo and 126 Si sites. In each, 6 random Si atoms were taken out. Each cell was shaken and relaxed on the learned potential PET-MAD, and PBEsol then relaxed its atoms and its cell. The disorder is frozen in, and wasn't annealed. We didn't calculate whether the crystal would hold so much, or would hold it in this form, so a real film may instead have other defects, clusters or a second phase.", "our tests": "We compared about 680 of our results with about 3 defects for each 100 sites, in PBEsol, with the dilute limit by another method and program, which they needn't match exactly. In hosts with ample carriers, about 530 defects with no spin gave a median of 0.99 times that limit, with four fifths between 0.78 and 1.22 times, and all between 0.3 and 2.5. Another 70 weak scatterers, whose limit is under 5 µΩ·cm, gave 0.8 to 2.3 times, and 34 that were run with spin 0.2 to 1.9. In semimetals and other hosts with few carriers, 46 gave 0.1 to 3.3 times. That leaves out the cases that we call unresolved and ten whose guests lay in another place, and no larger amount was compared. The functionals share these errors, so their spread is no bound on them.", "lab check": "This method narrowly passed its lab check on crystals. r²SCAN (or PBEsol, for three with moments) was off by a factor of 1.32 on average, where our limit for passing is 1.35, against the measured residual resistivities of 21 crystals with 2 to 26% of vacancies or solutes. It gave 0.6 to 1.3 times the measured value, but 3.5 times for one nitride whose perfect crystal is unstable. It put in the right order all ten pairs that differ only in amount, and whose measured values differ by over 20%. None had interstitials or exchanged atoms, and none was of NiAl, TiN, Ru, Mo, Rh or Ir.", "doubts": ["Some of these results are doubtful; see the notes after them."], "results": {"r²SCAN": {"the residual resistivity, in µΩ·cm": 148, "the same from each cell alone, µΩ·cm": [132, 167, 146], "the same from η of 0.2 to 0.6 eV, µΩ·cm": 160, "the same for the perfect crystal, which should give zero, µΩ·cm": 3.7, "states at the Fermi level, per eV and atom": 0.42, "the perfect crystal's states there": 0.068}, "PBEsol": {"the residual resistivity, in µΩ·cm": 140, "the same from each cell alone, µΩ·cm": [125, 159, 137], "the same from η of 0.2 to 0.6 eV, µΩ·cm": 153, "the same for the perfect crystal, which should give zero, µΩ·cm": 3.2, "states at the Fermi level, per eV and atom": 0.45, "the perfect crystal's states there": 0.081}, "LDA": {"the residual resistivity, in µΩ·cm": 138, "the same from each cell alone, µΩ·cm": [122, 156, 135], "the same from η of 0.2 to 0.6 eV, µΩ·cm": 151, "the same for the perfect crystal, which should give zero, µΩ·cm": 3.1, "states at the Fermi level, per eV and atom": 0.45, "the perfect crystal's states there": 0.082}}, "the methods' range, as % of their mean": 7, "the resistivity over the number of defects for each 100 of all the sites, µΩ·cm": {"r²SCAN": 47, "PBEsol": 44, "LDA": 43}, "the relaxed cells, in PBEsol": {"density, g/cm³": 6.28, "the perfect crystal's density, g/cm³": 6.35, "swelling over the perfect crystal with as many sites, % by volume (unsure by 0.5 points or more)": -0.7, "the largest principal strain of any cell against the perfect crystal, at equal volumes, % (unsure by up to 2 points)": 1.0, "rms move of the atoms from their sites, Å": 0.05, "shortest and typical distance from an atom of the first element to the nearest of the second, Å": {"Mo–Mo": [3.1, 3.14], "Mo–Si": [2.51, 2.58], "Si–Si": [2.51, 2.59]}}, "the first cell": {"vectors, Å": [[-11.083, 4.753, 3.94], [6.335, 9.506, 7.885], [1.581, 7.918, -11.82]], "atoms, Å": [["Si", 1.58, 7.92, -9.18], ["Si", 1.57, 7.93, -6.57], ["Si", -3.17, 3.19, 2.63], ["Si", -1.68, 11.0, -6.53], ["Si", -1.64, 4.75, -1.29], ["Si", -1.58, 4.76, 1.31], ["Si", -0.02, 6.34, -5.26], ["Si", -0.02, 6.33, -2.64], ["Si", 0.02, 3.19, 2.63], ["Si", 1.58, 11.09, -6.57], ["Si", 1.58, 4.75, -1.31], ["Si", 1.66, 4.78, 1.3], ["Si", -6.32, 12.68, -5.25], ["Si", -6.33, 12.67, -2.63], ["Si", -6.32, 6.33, 2.63], ["Si", -6.32, 6.39, 5.25], ["Si", -4.74, 7.86, -1.3], ["Si", -4.76, 7.92, 1.31], ["Si", -3.17, 9.49, -2.74], ["Si", -3.17, 12.64, -5.23], ["Si", -3.17, 12.67, -2.63], ["Si", -3.17, 6.34, 2.63], ["Si", -1.59, 14.26, -6.56], ["Si", -1.6, 7.92, -1.32], ["Si", -1.58, 7.92, 1.3], ["Si", -0.06, 9.5, -5.23], ["Si", -0.01, 9.51, -2.64], ["Si", 0.0, 12.68, -5.26], ["Si", -0.01, 12.67, -2.64], ["Si", 0.02, 6.34, 2.62], ["Si", 0.06, 6.35, 5.24], ["Si", 1.58, 7.9, -1.31], ["Si", 1.65, 7.96, 1.33], ["Si", 3.17, 9.52, -5.25], ["Si", 3.16, 9.5, -2.64], ["Si", 3.25, 12.75, -5.29], ["Si", 3.16, 12.67, -2.64], ["Si", 3.18, 6.38, 2.67], ["Si", -7.92, 11.08, -1.3], ["Si", -7.91, 11.08, 1.31], ["Si", -7.86, 7.98, 6.55], ["Si", -6.34, 15.89, -2.65], ["Si", -6.32, 9.51, 2.74], ["Si", -4.74, 11.07, -1.31], ["Si", -4.75, 11.08, 1.32], ["Si", -4.83, 8.04, 6.54], ["Si", -3.18, 15.86, -2.64], ["Si", -3.16, 9.51, 2.64], ["Si", -3.21, 9.55, 5.23], ["Si", -1.59, 11.08, -1.31], ["Si", -1.58, 11.09, 1.32], ["Si", -1.59, 7.94, 6.56], ["Si", 0.0, 15.85, -2.64], ["Si", 0.05, 9.5, 2.65], ["Si", 0.02, 9.51, 5.27], ["Si", 1.58, 11.09, -1.31], ["Si", 1.65, 11.02, 1.33], ["Si", 3.25, 15.79, -5.27], ["Si", 3.16, 15.85, -2.64], ["Si", 3.16, 9.48, 5.18], ["Si", 4.77, 11.09, -1.3], ["Si", 4.69, 11.01, 1.35], ["Si", 6.25, 15.78, -5.27], ["Si", 6.34, 15.85, -2.63], ["Si", -6.32, 12.66, 2.63], ["Si", -6.32, 12.63, 5.22], ["Si", -4.75, 14.27, -1.3], ["Si", -4.74, 14.24, 1.31], ["Si", -4.82, 17.5, -1.33], ["Si", -4.75, 17.42, 1.31], ["Si", -4.71, 11.14, 6.52], ["Si", -4.8, 11.11, 9.18], ["Si", -3.17, 12.65, 2.74], ["Si", -1.58, 14.26, -1.3], ["Si", -1.59, 14.25, 1.31], ["Si", -1.59, 17.43, -1.3], ["Si", -1.56, 17.43, 1.32], ["Si", -1.66, 11.16, 6.53], ["Si", -1.57, 11.1, 9.18], ["Si", 0.0, 12.66, 2.62], ["Si", 0.0, 12.7, 5.26], ["Si", 1.58, 14.26, -1.3], ["Si", 1.6, 14.26, 1.32], ["Si", 1.58, 17.42, -1.3], ["Si", 1.68, 17.52, 1.36], ["Si", 1.58, 11.14, 6.58], ["Si", 1.58, 11.1, 9.18], ["Si", 3.17, 12.61, 2.65], ["Si", 3.1, 12.74, 5.28], ["Si", 4.75, 14.25, -1.3], ["Si", 4.73, 14.25, 1.32], ["Si", 4.76, 17.42, -1.29], ["Si", -1.69, 8.02, -6.53], ["Si", 4.73, 11.08, 6.57], ["Si", -1.59, 1.6, 1.31], ["Si", 6.33, 12.64, 2.63], ["Si", -0.02, 3.16, -2.63], ["Si", -4.78, 14.19, 6.56], ["Si", -4.78, 14.25, 9.2], ["Si", -3.16, 15.84, 2.64], ["Si", -3.17, 15.75, 5.25], ["Si", -1.6, 20.59, -1.3], ["Si", -7.9, 11.08, -6.56], ["Si", -1.58, 14.2, 6.57], ["Si", -7.91, 4.75, 1.31], ["Si", 0.0, 15.84, 2.63], ["Si", 0.07, 15.76, 5.3], ["Si", -6.33, 3.19, 2.63], ["Si", -4.66, 11.0, -6.53], ["Si", -4.76, 4.75, 1.19], ["Si", -3.17, 6.38, -5.23], ["Si", -3.24, 6.25, -2.6], ["Si", -3.17, 19.01, 2.65], ["Si", -9.5, 9.5, -2.63], ["Si", -9.49, 6.33, 2.64], ["Si", -9.5, 6.34, 5.25], ["Si", -7.92, 7.89, -1.32], ["Si", -7.9, 7.92, 1.31], ["Si", -6.28, 9.5, -5.22], ["Si", -6.32, 9.48, -2.62], ["Mo", 1.58, 7.92, -11.81], ["Mo", -3.13, 3.14, 0.03], ["Mo", -1.58, 4.74, -3.95], ["Mo", 0.0, 6.34, -7.87], ["Mo", 0.0, 3.17, 0.0], ["Mo", 1.57, 4.74, -3.95], ["Mo", -6.33, 12.66, -7.86], ["Mo", -6.38, 6.36, 0.02], ["Mo", -4.79, 7.88, -3.91], ["Mo", -3.17, 9.51, -7.96], ["Mo", -4.75, 4.76, 3.93], ["Mo", -3.13, 6.36, 0.03], ["Mo", -1.56, 7.87, -3.91], ["Mo", 0.01, 9.51, -7.88], ["Mo", 0.0, 12.68, -7.87], ["Mo", 0.01, 6.34, 0.0], ["Mo", 1.58, 7.92, -3.95], ["Mo", -7.91, 14.26, -3.94], ["Mo", 1.56, 4.72, 3.91], ["Mo", 3.13, 6.36, -0.03], ["Mo", -7.92, 11.08, -3.93], ["Mo", -7.95, 7.9, 3.92], ["Mo", -6.34, 9.5, 0.01], ["Mo", -4.78, 11.12, -3.91], ["Mo", -4.71, 7.89, 3.93], ["Mo", -3.16, 9.51, -0.02], ["Mo", -1.55, 11.13, -3.91], ["Mo", -1.56, 7.92, 3.94], ["Mo", 0.0, 9.5, -0.01], ["Mo", 1.59, 11.1, -3.95], ["Mo", 1.57, 7.93, 3.94], ["Mo", 3.17, 9.5, -0.08], ["Mo", -6.33, 15.84, 0.0], ["Mo", -6.33, 12.67, 7.87], ["Mo", -6.34, 12.67, -0.01], ["Mo", -4.75, 14.26, -3.93], ["Mo", -4.75, 17.45, -3.89], ["Mo", -4.75, 11.09, 3.91], ["Mo", -3.16, 12.67, 0.01], ["Mo", -1.59, 14.28, -3.94], ["Mo", -1.58, 17.44, -3.92], ["Mo", -1.53, 11.05, 3.92], ["Mo", 0.01, 12.66, -0.01], ["Mo", 1.57, 14.26, -3.93], ["Mo", 1.58, 17.42, -3.94], ["Mo", 1.56, 11.11, 3.96], ["Mo", 3.17, 12.66, -0.01], ["Mo", 4.75, 14.26, -3.85], ["Mo", 3.17, 9.51, 7.88], ["Mo", 4.78, 11.11, 3.97], ["Mo", -4.75, 17.42, 3.95], ["Mo", -4.77, 14.29, 3.91], ["Mo", -3.17, 15.85, 0.0], ["Mo", -3.19, 12.68, 7.96], ["Mo", -1.56, 14.28, 3.91], ["Mo", 0.0, 15.85, 0.0], ["Mo", -0.04, 12.65, 7.9], ["Mo", 1.58, 14.24, 3.86], ["Mo", 3.17, 15.84, 0.0], ["Mo", -3.16, 19.01, 0.02], ["Mo", -3.18, 15.83, 7.9], ["Mo", -1.58, 17.42, 3.95], ["Mo", -0.01, 19.01, 0.01]]}, "notes_on_the_results": {"doubts": ["The perfect crystal has few or slow carriers, which so few k-points sample poorly, so with few or weak defects the value may be off severalfold."]}, "run_times": ["relaxations with the learned potential PET-MAD, and not DFT, 4 runs (183 to 189 atoms): 25 to 90 s each on 4 vCPUs (AMD EPYC, Intel Xeon).", "PBEsol relaxation, in VASP, 4 runs (183 to 189 atoms): 218 to 1,524 s each on 32 vCPUs (AMD EPYC, Intel Xeon).", "r²SCAN single point with optical matrix elements, in VASP, 6 runs (183 to 189 atoms): 730 to 2,554 s each on 32 vCPUs (AMD EPYC, Intel Xeon).", "PBEsol single point with optical matrix elements, in VASP, 6 runs (183 to 189 atoms): 649 to 986 s each on 32 vCPUs (AMD EPYC).", "LDA single point with optical matrix elements, in VASP, 6 runs (183 to 189 atoms): 639 to 1,176 s each on 32 vCPUs (AMD EPYC, Intel Xeon)."]}